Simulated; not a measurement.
{"formula": "CaIn4Ga2", "space_group": "Cmmm", "property": "optical response and colour of a metal", "method": {"name": "r²SCAN", "program": "dft", "known_error": "In our tests on 21 metals, its reflectance near 633 nm missed the measured one by 4 percentage points in the median, but by 19 to 28 in copper, TiN and AuAl₂, and in an earlier test by 38 in VN."}, "notes": ["The spectrum is that of independent particles, without local fields or spin–orbit coupling. The free electrons' damping isn't calculated, but taken as 0.1 eV. The transitions between bands are smeared by 0.1 eV, and their lifetimes, which would smooth peaks and dips, are left out.", "A reflectance is a flat surface's at normal incidence, and the colour is that of its mirror reflection in daylight. They and ε are means over polarisations. The film is free-standing and has that mean ε, and the sunlight is AM1.5G. The sphere is far smaller than the wavelength, and a value for a range is a mean over photon energy.", "The lowest plasmon is taken as the first energy at which ε₁ rises through zero with an ε₂ under 2, or under 5 if that zero is sharp. The strongest peak of energy loss can lie far higher. Over 8 eV ε₁ often grazes zero, so the plasmon can be many eV wide, and another zero could have counted. Its energy hasn't been tested against measurement."], "structure": {"cell": {"a": 4.707, "b": 16.598, "c": 4.423}, "sites": [["Ca", "2a", 0, 0, 0], ["In", "4i", 0, 0.3176, 0], ["In", "4j", 0, 0.1725, 0.5], ["Ga", "4j", 0, 0.4265, 0.5]], "relaxed_in": "r²SCAN", "starting_structure": "a calculated one from the Alexandria database"}, "values": {"unscreened_plasma_energy_of_free_electrons_eV": 6.0, "least_unscreened_plasma_energy_over_polarisations_eV": 5.87, "polarisation_of_plasmon_and_onset": "none, as they are those of the mean ε", "lowest_plasmon_eV": 11.65, "interband_onset_eV": null, "reflectance_percent": {"450 nm": 75, "550 nm": 75, "633 nm": 76, "650 nm": 76}, "permittivity_at_633_nm": {"ε1": -23, "ε2": 29}, "interband_ε2": {"0.5 eV": 110, "0.75 eV": 98, "1 eV": 63, "1.25 eV": 43, "1.5 eV": 38, "2 eV": 27, "3 eV": 11, "5 eV": 2.2}, "plasmonic_quality_−ε1/ε2_at_633_nm": 0.81, "colour_CIELAB": {"L*": 90, "a*": 0, "b*": 0, "C*": 0}, "sunlight_absorbed_by_an_opaque_piece_percent": 23, "daylight_through_a_10_nm_film_percent": 14, "width_of_hyperbolic_range_eV": 0.0, "absorption_of_a_small_sphere_in_water_um2_per_um3": {"400 to 700 nm": 8.7, "700 to 1350 nm": 2.6}, "mean_interband_ε2_from_800_to_2500_nm": 68}, "ground_state": {"method": "r²SCAN", "program": "dft", "energy_above_hull_meV_per_atom": 99, "magnetic_order": "none"}, "notes_on_the_results": {"notes": ["The free electrons' plasma energy is 6.00 eV (5.9 along a, 5.9 along b and 6.2 along c). With the transitions between bands, the lowest plasmon lies at 11.65 eV, where the mean ε₁ rises through zero and ε₂, with the free electrons' part, is 0.13.", "The mean ε₂ of the transitions between bands is already over 1 at 0.3 eV, the lowest energy that is looked at, so no onset is given. A clear window, in which it stays under 1 just above the plasmon, is looked for only where the plasmon lies under 5 eV.", "At 633 nm, depending on the polarisation, it reflects 76% along a, 80% along b and 72% along c, a contrast of 8 points.", "The absorption of a small sphere of it in water has no strong, clear peak between 0.5 and 5 eV, but rises to 90 μm² per μm³ by 5 eV. The sphere's plasmon needs ε₁ near −3.5 and a small ε₂."]}, "run_times": {"this_property": ["r²SCAN single point with independent-particle optics (7 atoms, 324 k-points, 100 bands, k·p interpolation between the k-points): 2.4 min on 4 vCPUs (Intel Xeon)."]}}